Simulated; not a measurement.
{"formula": "Sr2Cu3Zn", "space_group": "Fmmm", "property": "relaxed structure and formation energy", "method": {"name": "r²SCAN", "program": "dft", "known_error": "On alloys and other crystals with few anions or none in our tests, it missed measured formation enthalpies by 0.05 eV per atom and volumes by 1.5% on average. Its competing phases and elements may have used any of our builds. Put on one zero, their energies agreed within 0.13 meV per atom in nine of ten, but about one magnetic run in fifty ended in another state."}, "notes": ["A learned potential took the relaxation's first steps, and DFT finished it. No distortion of lower symmetry was looked for, except any that an order of spins or orbitals brings, so the crystal may be unstable against one.", "The hull is built from a list of measured and predicted phases of these elements, in the same method. Most of those were relaxed by a learned potential and then loosely by DFT, which in a few left the potential's cell as it was.", "In our tests the cohesive energies of 22 transition metals missed by 0.4 eV per atom on average, and a compound carries its elements' errors in proportion.", "The states at the Fermi level are averaged over about 0.1 eV.", "A label such as Sr1 counts that element's sites, in the structure's order.", "The formation energy is relative to fcc Sr (ferromagnetic in r²SCAN, unlike the real metal; the moments lower that metal by about 8 meV per Sr atom), fcc Cu and hcp Zn.", "Our list of phases has no other structure of this formula, so none was compared."], "values": {"formation_energy_eV_per_atom": -0.081, "energy_above_hull_meV_per_atom": 52, "cohesive_energy_eV_per_atom": 2.87, "band_gap_eV": 0.0, "states_at_fermi_level_per_eV_per_atom": 0.51, "unenhanced_sommerfeld_coefficient_mJ_per_K2_per_mol_of_atoms": 1.19, "density_g_per_cm3": 5.22, "volume_Å3_per_atom": 22.87, "magnetic_order": "none", "dimensions_of_bonding": 3, "is_polar": false, "nearest_neighbours_Å": {"Cu–Cu": 2.44, "Cu–Zn": 2.49, "Sr–Cu": 3.25, "Sr–Zn": 3.29}, "neighbours": {"Sr1": "4 Zn at 3.29 Å and 8 Cu at 3.29 Å", "Sr2": "10 Cu (2 at 3.25, 4 at 3.26 and 4 at 3.31 Å) and 2 Zn at 3.30 Å", "Cu1": "2 Cu at 2.45 Å, 1 Zn at 2.49 Å and 6 Sr (2 at 3.25 and 4 at 3.29 Å)", "Cu2": "2 Cu at 2.44 and 2.45 Å, 1 Zn at 2.49 Å and 6 Sr (2 at 3.26, 2 at 3.29 and 2 at 3.31 Å)", "Zn": "3 Cu at 2.49 Å and 6 Sr (4 at 3.29 and 2 at 3.30 Å)"}, "lowest_mixture_of_other_formulas": [{"formula": "SrCu2Zn", "space_group": "R-3m", "share_of_atoms": 0.667, "formation_energy_eV_per_atom": -0.161, "structure_is_from": "OQMD"}, {"formula": "SrCu", "space_group": "P6_3/mmc", "share_of_atoms": 0.333, "formation_energy_eV_per_atom": -0.076, "structure_is_from": "the Materials Project"}], "energy_above_that_mixture_meV_per_atom": 52}, "structure": {"cell": {"a": 8.665, "b": 8.567, "c": 14.786}, "sites": [["Sr", "8f", 0.25, 0.25, 0.25], ["Sr", "8g", 0.2472, 0, 0], ["Cu", "8i", 0, 0, 0.1651], ["Cu", "16m", 0, 0.2479, 0.0827], ["Zn", "8i", 0, 0, 0.3335]], "relaxed_in": "r²SCAN", "before_relaxation": {"source": "a calculated one from the Alexandria database", "space_group": "Fmmm", "cell": {"a": 8.6, "b": 8.719, "c": 14.997}, "sites": [["Sr", "8f", 0.25, 0.25, 0.25], ["Sr", "8g", 0.2467, 0, 0], ["Cu", "8i", 0, 0, 0.1651], ["Cu", "16m", 0, 0.2482, 0.0828], ["Zn", "8i", 0, 0, 0.3336]]}}, "notes_on_the_results": {"notes": ["The relaxed crystal is itself among the listed phases, one from Alexandria.", "No lower state came from starting with parallel spins."]}, "run_times": {"relaxation_and_ground_state": ["The learned potential PET-MAD, first guess at the structure, which DFT may not use (12 atoms): 11 s on 4 vCPUs (AMD EPYC).", "r²SCAN single point, 4 runs (12 atoms): from 15 s (32 k-points, spin-polarised) to 46 s (128 k-points, spin-polarised, light settings) on 4 vCPUs (Intel Xeon), summing to 2.0 min.", "r²SCAN single point (12 atoms, 360 k-points): 6 s on 16 vCPUs (AMD EPYC).", "r²SCAN relaxation (12 atoms, 147 k-points, 4 steps): 14 s on 16 vCPUs (Intel Xeon).", "r²SCAN single point with band energies (12 atoms, 192 k-points, bands at 160 k-points): 28 s on 16 vCPUs (Intel Xeon).", "Together these used 21 vCPU-minutes."]}}